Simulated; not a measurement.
{"formula": "GdScS3", "space_group": "Pnma", "property": "relaxed structure and ground state", "method": {"name": "BEEF-vdW", "program": "VASP 6.6.1", "in_general": "The crystal is relaxed with density functional theory in VASP, a plane-wave PAW code, using BEEF-vdW, a nonlocal van der Waals functional that was trained on molecules, solids and surfaces, with spin. DFT starts from a learned potential's guess (PET-MAD or PET-OMat) where that lies near the starting structure, and from the starting structure too where the guess goes far. A few collinear magnetic orders are tried wherever a moment survives, and the relaxation keeps the starting symmetry unless such an order lowers it. All this is at 0 K, for perfectly ordered crystals, without zero-point energy, spin–orbit coupling or a Hubbard U. VASP gives the energies, forces and stresses, and our own optimiser moves the atoms and the cell, with the stress corrected for the finite cutoff."}, "values": {"volume_Å3_per_atom": 22.02, "density_g_per_cm3": 4.5, "formation_energy_eV_per_atom": -2.061, "band_gap_eV": 1.08, "least_direct_gap_eV": 1.08, "magnetic_order": "antiferromagnetic", "net_spin_moment_μB_per_formula_unit": 0.0, "largest_atomic_spin_moment_μB": 6.89}, "structure": {"cell": {"a": 7.084, "b": 9.608, "c": 6.47}, "sites": [["Gd", "4c", 0.0975, 0.25, 0.4614], ["Sc", "4a", 0, 0, 0], ["S", "4c", 0.4547, 0.25, 0.6385], ["S", "8d", 0.1866, 0.5684, 0.679]], "relaxed_in": "BEEF-vdW", "starting_structure": "a measured one from the Crystallography Open Database", "before_relaxation": {"space_group": "Pnma", "cell": {"a": 7.036, "b": 9.457, "c": 6.383}, "sites": [["Gd", "4c", 0.0985, 0.25, 0.4626], ["Sc", "4a", 0, 0, 0], ["S", "4c", 0.4553, 0.25, 0.6385], ["S", "8d", 0.1849, 0.5669, 0.6752]]}}, "measured": ["Measured at an unlisted temperature: a = 7.036 Å, b = 9.457 Å and c = 6.383 Å (Jin et al., Journal of Solid State Chemistry 182, 1075, 2009; COD 1528608). The relaxed volume is 3.7% larger. In the measured cell, the relaxed fractional coordinates put every atom within 0.04 Å of its measured place."], "notes_on_the_results": {"notes": ["Relaxed GdScS₃: space group Pnma, 20 atoms in the primitive cell, 22.02 Å³ per atom, 4.50 g/cm³", "Neighbours: Gd has 8 S (6 at 2.78 to 2.95 and 2 at 3.43 Å) [1 more S at 4.01 Å]. Sc has 6 S (2 at 2.55, 2 at 2.58 and 2 at 2.59 Å) [ScS₆ octahedron]. S1 has 2 Sc at 2.58 Å and 2 Gd at 2.78 Å. S2 has 2 Sc at 2.55 and 2.59 Å and 3 Gd (1 at 2.81, 1 at 2.95 and 1 at 3.43 Å). The shortest Gd–Sc distance is 3.74 Å.", "Formation energy: −2.061 eV per atom, from hcp Gd (space group P6_3/mmc, antiferromagnetic in BEEF-vdW, unlike the real metal), hcp Sc (space group P6_3/mmc, ferromagnetic in BEEF-vdW, unlike the real metal) and orthorhombic S₈ (space group Fddd).", "Magnetism: undecided, since the lowest states are too close to rank with confidence. One has a net moment of 3.5 μB per formula unit, and the results here are for another, which is antiferromagnetic, with no net moment. Spins are opposed in all of the Gd–Gd pairs at 4.48 Å and in all at 5.02 Å. The spins form alternating (011) layers, 2.3 to 3.1 Å apart. The pairs that S bridges at over 140° are Gd–S–Gd at 6.18 Å (151°), all parallel. The moments within atomic spheres, whose radii are about 0.4 of each atom's shortest bond and so grow with it, are Gd ±6.89 μB.", "This is the lowest state found from 13 collinear starts. On the structure relaxed from parallel spins, rougher runs with fewer k-points give the states these energies in meV per Gd, by the share of Gd–Gd pairs that are opposed: this order (all at 4.48 Å, all at 5.02 Å, all at 5.15 Å and none at 6.18 Å), −1.1; all at 4.48 Å, half at 5.02 Å, all at 5.15 Å and half at 6.18 Å, −1.0; half at 4.48 Å, none at 5.02 Å, half at 5.15 Å and half at 6.18 Å, −0.9; all at 4.48 Å, none at 5.02 Å, all at 5.15 Å and all at 6.18 Å, −0.9; parallel, 0. With the full k-points, and relaxed only where that promised a gain, this state lies 0.8 meV per Gd below parallel spins. Relaxing this order promised next to no gain, so its structure is the one to which the parallel start relaxed. The gap depends on the order: in BEEF-vdW and on the same k-points, the other state, with a net moment of 3.5 μB per formula unit, has a gap that is 0.06 eV narrower. The list leaves out further states, from −0.8 up.", "Band gap (BEEF-vdW): 1.08 eV, direct, at Γ. The conduction bands are as low at a point near k = (0.5, 0, 0.3), to within 0.01 eV. Here k is in the reciprocal axes of the conventional cell."]}, "run_times": {"this_calculation": ["VASP, BEEF-vdW single point, 22 runs (spin-polarised): from 2.0 min (20 atoms, 12 k-points, light settings) to 14 min (40 atoms, 9 k-points, light settings) on 32 vCPUs, summing to 2.3 h.", "The learned potential PET-OMat, finite-difference Hessian to precondition DFT's relaxation (20 atoms): 9 s on 4 vCPUs (AMD EPYC).", "VASP, BEEF-vdW relaxation (20 atoms, 18 k-points, spin-polarised, 3 steps): 15 min on 32 vCPUs (AMD EPYC).", "VASP, BEEF-vdW single point with band energies (20 atoms, 75 k-points, bands at 84 k-points, spin-polarised): 30 min on 32 vCPUs (AMD EPYC).", "Together these used 97 vCPU-hours."]}}